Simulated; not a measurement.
{"formula": "Na4LiCl5", "space_group": "C2/m", "property": "band gap", "method": {"name": "HSE06, without phonons or spin–orbit coupling, but for the values that name the coupling", "program": "dft"}, "structure": {"cell": {"a": 12.95, "b": 3.893, "c": 9.571, "beta": 119.52}, "sites": [["Na", "4i", 0.1981, 0, 0.8042], ["Na", "4i", 0.3978, 0, 0.6003], ["Li", "2a", 0, 0, 0], ["Cl", "2c", 0, 0, 0.5], ["Cl", "4i", 0.1961, 0, 0.2902], ["Cl", "4i", 0.4069, 0, 0.0935]], "relaxed_in": "r²SCAN", "starting_structure": "a calculated one from the Alexandria database"}, "values": {"band_gap_eV": 6.69, "gap_type": "direct", "valence_top_at": "Γ", "conduction_bottom_at": "Γ", "least_direct_gap_eV": 6.69, "band_gap_with_spin_orbit_eV": 6.65}, "ground_state": {"method": "r²SCAN", "program": "dft", "energy_above_hull_meV_per_atom": 11, "band_gap_eV": 6.12, "magnetic_order": "none"}, "notes_on_the_results": {"notes": ["The gap with spin–orbit coupling is HSE06's, less the 0.04 eV that the coupling takes from the gap in r²SCAN on this structure."], "on_the_method": {"known_error": "In our tests on 19 halides to which it gave over 6 eV, HSE06 was 2 eV narrower than the measured gap on average."}}, "run_times": {"this_property": ["HSE06 single point with band energies (10 atoms, 30 k-points, bands at 4 k-points): 10 s on 16 vCPUs (Intel Xeon).", "r²SCAN+SOC single point with band energies (10 atoms, 48 k-points, with a search for the band edges over many further k-points): 10 s on 16 vCPUs (Intel Xeon).", "Together these used 5.3 vCPU-minutes.", "Of these, the runs added for a study of the band edges with spin–orbit coupling (methods run: r²SCAN+SOC) used 2.7 vCPU-minutes.", "A calculation may also rest on runs that weren't added for it."]}}